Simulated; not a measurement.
{"formula": "CdIn4As4S", "space_group": "R3m", "property": "effective masses", "method": {"name": "r²SCAN+rVV10 without spin–orbit coupling or phonons, as the bare bands' conductivity masses, averaged over each edge's carriers at 300 K", "program": "The DFT code and BoltzTraP2 26.3.1"}, "notes": ["A carrier's mass is the harmonic mean over directions.", "The distance to the next band is the least at one k-point, among the states within 0.1 eV of the edge.", "A density-of-states mass gives the effective density of states at 300 K, and can lie under the conductivity mass where a band isn't parabolic.", "Spin–orbit coupling on its heavy atoms can change the masses markedly.", "Spin–orbit coupling splits a degenerate valence top, and can make the holes' density-of-states mass lighter."], "caution": "Some of these results are doubtful; see the notes after them.", "values": {"electron_mass_mₑ": 0.032, "electron_masses_by_direction_mₑ": {"in the ab plane": 0.027, "along c": 0.049}, "electron_density_of_states_mass_mₑ": 0.027, "effective_density_of_conduction_states_at_300_K_per_cm3": 1.1e+17, "conduction_bottom_at": "Γ", "distance_to_the_next_conduction_band_eV": 0.9, "hole_mass_mₑ": 0.61, "hole_masses_by_direction_mₑ": {"in the ab plane": 0.42, "along c": 14}, "hole_density_of_states_mass_mₑ": 1.3, "effective_density_of_valence_states_at_300_K_per_cm3": 3.9e+19, "valence_top_at": "Γ", "distance_to_the_next_valence_band_eV": 0.0}, "structure": {"cell": {"a": 4.276, "c": 52.257}, "sites": [["Cd", "3a", 0, 0, 0], ["In", "3a", 0, 0, 0.1996], ["In", "3a", 0, 0, 0.3983], ["In", "3a", 0, 0, 0.6003], ["In", "3a", 0, 0, 0.7988], ["As", "3a", 0, 0, 0.1489], ["As", "3a", 0, 0, 0.5496], ["As", "3a", 0, 0, 0.748], ["As", "3a", 0, 0, 0.9504], ["S", "3a", 0, 0, 0.3504]], "relaxed_in": "r²SCAN+rVV10", "starting_structure": "a calculated one from the Materials Project"}, "ground_state": {"method": "r²SCAN+rVV10", "program": "dft", "energy_above_hull_meV_per_atom": 13, "magnetic_order": "none"}, "notes_on_the_results": {"notes": ["Two bands meet at the valence top.", "The gap of these bands, 0.16 eV, is well under HSE06's with spin–orbit coupling, 0.35, so a light band's mass is probably too light.", "The remaining notes are on the crystal's structure and ground state.", "In r²SCAN+rVV10, a gap as narrow as this crystal's is often half the real one, or less."], "on_the_method": {"known_error": "These bands' gap is far from HSE06's, which our tests don't cover, and a light band's mass can then be off by a factor of two or more."}}, "run_times": {"this_property": ["r²SCAN+rVV10 single point with band energies (10 atoms, 100 k-points, bands at 28 k-points): 61 s on 4 vCPUs (Intel Xeon).", "r²SCAN+rVV10 single point with band energies, 5 runs (10 atoms, 100 k-points): from 17 s (bands at 75 k-points) to 64 s (bands at 320 k-points) on 16 vCPUs, summing to 3.2 min.", "BoltzTraP2, band interpolation and Boltzmann transport (10 atoms, 6 bands, 309 irreducible k-points): 8 s on 4 vCPUs (AMD EPYC).", "Together these used 56 vCPU-minutes."]}}